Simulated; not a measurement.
{"material": "Ir(111) on AlF₃(01−12) (rhombohedral trifluoride structure)", "family": "metal films on oxides and halides", "design": {"metal": "Ir(111)", "substrate": "AlF3(01-12)"}, "interface": "Ir(111) on AlF₃(01−12) (rhombohedral trifluoride structure)", "metal_structure": "fcc", "model": "A clean film on a clean face, at 0 K. It is strained to a common cell with at least six of its atoms to a layer, and never to a smaller one or a multiple of that, even where the two lattices match, so it usually meets the face at many different sites. The work of adhesion is the work to part them, or twice the metal's surface energy if that is less. The contact angle follows from it by the Young–Dupré equation.", "method": "r²SCAN+rVV10 with PAW at 450 eV, in the DFT code. The learned potential PET-MAD searched for the face's reconstruction and the film's placing, and DFT relaxed the lowest that it found, with the ceramic's lower half held and the film's outer layers rigid. There is no dipole correction. Each material's crystal and surface energy, and an insulator's band edges, were calculated once beforehand, and aren't among this design's timed runs.", "check_against_measurements": {"summary": "The work of adhesion was compared with published wetting, mostly read at second hand (Harding 1970, Ogino 1973, Li 1992, Gladkikh 2015, and others). Nearly all is of liquid drops, whose works were divided by 0.78, the median ratio of the liquids' measured tensions to the calculated surface energies. On 46 pairs, changes were 0.73 J/m² off, against 0.84 for predicting none, but changes of substrate alone were no better than predicting none, and Fe, Co and Ni on silica came out about 1 J/m² too low. So the least change is supported only for a change of metal. A single contact angle, fitted to all pairs, does better, at 0.60. Pairs that reacted in the laboratory were left out, though some are allowed here, such as Ti on MgO. The angle was not scored, and the height and the barrier are unchecked. Three pairs that were found later, on Y₂O₃ and BaTiO₃, were missed by 0.4 to 0.6 J/m², and leave those figures nearly as they are. Only 16 of the listed crystals were compared, so the rest are unchecked, as are films of Sb, Bi and compounds.", "properties": {"work of adhesion": {"bar": "missed, with an error in a change of 0.73 J/m² where at most 0.45 was allowed, and 73% of signs right where 80% were needed", "least_change_taken_as_resolved": "0.8 J/m²"}}, "failed": {"a work of adhesion's change between two substrates": "an error in a change of 0.68 J/m², against a bar of 0.45 and 0.60 for predicting no change"}}, "known_limit": "The work to part is the strained film's, while the metal's surface energy is the unstrained one. The contact angle, the cap on the work of adhesion and any interface energy therefore mix the two, and may be biased where the strain changes the film's area by over 5%, as it does in this cell. The size of that bias wasn't calculated.", "warnings": ["This face is polar, so half of its outermost plane was moved to the slab's other side. A real one may be compensated otherwise."], "work_of_adhesion_J_per_m2": 0.42, "work_to_part_J_per_m2": 0.42, "work_to_part_before_sides_relax_J_per_m2": 0.46, "work_to_part_by_PET_MAD_J_per_m2": 0.2, "given_back_as_sides_relax_J_per_m2": {"film": 0.01, "ceramic": 0.03}, "contact_angle_degrees": 149, "metal_surface_energy_J_per_m2": 2.91, "ceramic_surface_energy_mean_of_both_faces_J_per_m2": 1.2, "first_layer_above_highest_ceramic_atom_angstrom": 2.29, "first_layer_to_nearest_ceramic_atom": {"Ir–F": {"least_angstrom": 2.3, "mean_angstrom": 3.13, "film_atoms": 14, "film_atoms_near_the_least": 4, "near_means_within_angstrom": 0.35}, "Ir–Al": {"least_angstrom": 3.91, "mean_angstrom": 4.24, "film_atoms": 14, "film_atoms_near_the_least": 7, "near_means_within_angstrom": 0.35}}, "in_the_top_angstrom_of_a_cell_of_the_bare_face": "1 F", "area_angstrom2": 96.1, "film_principal_strains": [0.0543, 0.0225], "angle_as_laid_between_film_shortest_in_plane_bond_and_face_shortest_repeat_degrees": 30.8, "k_mesh": [5, 2, 1], "electron_barrier_with_HSE06_edges_eV": 2.46, "ceramic_HSE06_gap_on_its_mesh_eV": 10.71, "barrier_range_over_the_middle_atoms_eV": 1.25, "barrier_definition": "The bulk's HSE06 conduction edge, lined up on the electrostatic potential at the slab's middle atoms, less the slab's r²SCAN+rVV10 Fermi level. The range is the span of those atoms' line-ups. That span is between single sites of a thin, relaxed slab, and isn't the mean's error. In 173 test designs the innermost atoms alone moved the mean by at most about 0.25 eV.", "bulk_HSE06_and_r2SCAN_edges_seconds_on_16_CPUs": 45, "crystals": ["AlF₃ is indexed in R-3c, with a = 4.802 Å, c = 12.491 Å, as DFT relaxed it. It started from the Crystallography Open Database's entry 1000467, which PET-MAD relaxed first."], "structure_relaxed_by_PET_MAD": {"cell_angstrom": [[4.802, 0.0, 0.0], [0.0, 20.009, 0.0], [0.0, 0.0, 30.263]], "elements": ["F", "F", "F", "F", "F", "F", "F", "F", "F", "F", "F", "F", "Al", "Al", "Al", "Al", "Al", "Al", "Al", "Al", "F", "F", "F", "F", "F", "F", "F", "F", "F", "F", "F", "F", "F", "F", "F", "F", "F", "F", "F", "F", "F", "F", "F", "F", "Al", "Al", "Al", "Al", "Al", "Al", "Al", "Al", "F", "F", "F", "F", "F", "F", "F", "F", "F", "F", "F", "F", "F", "F", "F", "F", "F", "F", "F", "F", "F", "F", "F", "F", "Al", "Al", "Al", "Al", "Al", "Al", "Al", "Al", "F", "F", "F", "F", "F", "F", "F", "F", "F", "F", "F", "F", "Ir", "Ir", "Ir", "Ir", "Ir", "Ir", "Ir", "Ir", "Ir", "Ir", "Ir", "Ir", "Ir", "Ir", "Ir", "Ir", "Ir", "Ir", "Ir", "Ir", "Ir", "Ir", "Ir", "Ir", "Ir", "Ir", "Ir", "Ir", "Ir", "Ir", "Ir", "Ir", "Ir", "Ir", "Ir", "Ir", "Ir", "Ir", "Ir", "Ir", "Ir", "Ir", "Ir", "Ir", "Ir", "Ir", "Ir", "Ir", "Ir", "Ir", "Ir", "Ir", "Ir", "Ir", "Ir", "Ir"], "positions_angstrom": [[2.884, 2.199, 5.5], [2.884, 7.201, 5.5], [2.884, 12.204, 5.5], [2.884, 17.206, 5.5], [1.29, 0.629, 6.813], [1.29, 5.631, 6.813], [1.29, 10.633, 6.813], [1.29, 15.635, 6.813], [0.893, 3.173, 6.856], [0.893, 8.175, 6.856], [0.893, 13.177, 6.856], [0.893, 18.179, 6.856], [0.002, 4.584, 7.382], [0.002, 9.586, 7.382], [0.002, 14.588, 7.382], [0.002, 19.59, 7.382], [2.368, 2.1, 7.082], [2.368, 7.102, 7.082], [2.368, 12.104, 7.082], [2.368, 17.106, 7.082], [3.357, 3.596, 7.564], [3.357, 8.598, 7.564], [3.357, 13.6, 7.564], [3.357, 18.602, 7.564], [3.769, 0.99, 7.54], [3.769, 5.992, 7.54], [3.769, 10.994, 7.54], [3.769, 15.996, 7.54], [1.941, 2.004, 8.924], [1.941, 7.006, 8.924], [1.941, 12.009, 8.924], [1.941, 17.011, 8.924], [0.547, 4.514, 9.027], [0.547, 9.516, 9.027], [0.547, 14.518, 9.027], [0.547, 19.52, 9.027], [3.844, 2.928, 10.357], [3.844, 7.931, 10.357], [3.844, 12.933, 10.357], [3.844, 17.935, 10.357], [3.358, 0.427, 10.357], [3.358, 5.43, 10.357], [3.358, 10.432, 10.357], [3.358, 15.434, 10.357], [2.401, 1.911, 10.707], [2.401, 6.913, 10.707], [2.401, 11.916, 10.707], [2.401, 16.918, 10.707], [0.0, 4.412, 10.707], [0.0, 9.414, 10.707], [0.0, 14.417, 10.707], [0.0, 19.419, 10.707], [1.44, 3.379, 11.111], [1.436, 8.379, 11.113], [1.437, 13.383, 11.111], [1.441, 18.386, 11.112], [0.968, 0.889, 11.108], [0.967, 5.889, 11.112], [0.969, 10.892, 11.112], [0.969, 15.896, 11.111], [4.331, 4.284, 12.529], [4.308, 9.3, 12.515], [4.329, 14.344, 12.522], [4.339, 19.328, 12.522], [2.931, 1.807, 12.439], [2.96, 6.827, 12.415], [2.983, 11.817, 12.397], [2.954, 16.784, 12.421], [1.404, 0.294, 14.003], [1.384, 5.315, 13.876], [1.373, 10.298, 13.848], [1.371, 15.292, 14.05], [0.978, 2.717, 14.026], [0.932, 7.714, 13.959], [0.901, 12.684, 13.809], [0.953, 17.698, 13.868], [4.763, 4.243, 14.316], [4.737, 9.246, 14.302], [4.725, 14.176, 14.312], [4.763, 19.196, 14.303], [2.438, 1.723, 14.1], [2.401, 6.748, 14.048], [2.372, 11.73, 14.01], [2.412, 16.71, 14.062], [3.336, 3.138, 14.649], [3.288, 8.161, 14.617], [3.216, 13.167, 14.559], [3.283, 18.143, 14.586], [3.744, 0.677, 14.656], [3.69, 5.701, 14.623], [3.675, 10.714, 14.614], [3.719, 15.68, 14.668], [0.478, 4.284, 15.941], [0.482, 9.26, 15.905], [0.428, 13.883, 15.909], [0.449, 19.011, 15.927], [5.094, 1.769, 18.285], [2.689, 0.387, 18.274], [5.098, 4.632, 18.253], [2.698, 3.163, 18.276], [5.087, 7.467, 18.292], [2.685, 6.1, 18.28], [5.088, 10.356, 18.274], [2.708, 8.914, 18.299], [5.089, 13.213, 18.258], [2.681, 11.769, 18.275], [5.091, 16.076, 18.288], [2.7, 14.658, 18.292], [5.097, 18.922, 18.254], [2.687, 17.459, 18.281], [1.91, 1.776, 20.424], [4.304, 0.337, 20.407], [1.903, 4.63, 20.403], [4.3, 3.209, 20.413], [1.91, 7.494, 20.424], [4.324, 6.037, 20.39], [1.912, 10.349, 20.416], [4.296, 8.918, 20.425], [1.907, 13.211, 20.408], [4.336, 11.788, 20.371], [1.91, 16.069, 20.425], [4.296, 14.642, 20.423], [1.898, 18.93, 20.402], [4.313, 17.516, 20.401], [3.517, 1.776, 22.55], [1.116, 0.347, 22.55], [3.517, 4.635, 22.55], [1.116, 3.206, 22.55], [3.517, 7.493, 22.55], [1.116, 6.064, 22.55], [3.517, 10.352, 22.55], [1.116, 8.922, 22.55], [3.517, 13.21, 22.55], [1.116, 11.781, 22.55], [3.517, 16.068, 22.55], [1.116, 14.639, 22.55], [3.517, 18.927, 22.55], [1.116, 17.498, 22.55], [5.117, 1.776, 24.763], [2.716, 0.347, 24.763], [5.117, 4.635, 24.763], [2.716, 3.206, 24.763], [5.117, 7.493, 24.763], [2.716, 6.064, 24.763], [5.117, 10.352, 24.763], [2.716, 8.922, 24.763], [5.117, 13.21, 24.763], [2.716, 11.781, 24.763], [5.117, 16.068, 24.763], [2.716, 14.639, 24.763], [5.117, 18.927, 24.763], [2.716, 17.498, 24.763]]}, "structure_relaxed_by_DFT": {"cell_angstrom": [[4.802, 0.0, 0.0], [0.0, 20.009, 0.0], [0.0, 0.0, 30.263]], "elements": ["F", "F", "F", "F", "F", "F", "F", "F", "F", "F", "F", "F", "Al", "Al", "Al", "Al", "Al", "Al", "Al", "Al", "F", "F", "F", "F", "F", "F", "F", "F", "F", "F", "F", "F", "F", "F", "F", "F", "F", "F", "F", "F", "F", "F", "F", "F", "Al", "Al", "Al", "Al", "Al", "Al", "Al", "Al", "F", "F", "F", "F", "F", "F", "F", "F", "F", "F", "F", "F", "F", "F", "F", "F", "F", "F", "F", "F", "F", "F", "F", "F", "Al", "Al", "Al", "Al", "Al", "Al", "Al", "Al", "F", "F", "F", "F", "F", "F", "F", "F", "F", "F", "F", "F", "Ir", "Ir", "Ir", "Ir", "Ir", "Ir", "Ir", "Ir", "Ir", "Ir", "Ir", "Ir", "Ir", "Ir", "Ir", "Ir", "Ir", "Ir", "Ir", "Ir", "Ir", "Ir", "Ir", "Ir", "Ir", "Ir", "Ir", "Ir", "Ir", "Ir", "Ir", "Ir", "Ir", "Ir", "Ir", "Ir", "Ir", "Ir", "Ir", "Ir", "Ir", "Ir", "Ir", "Ir", "Ir", "Ir", "Ir", "Ir", "Ir", "Ir", "Ir", "Ir", "Ir", "Ir", "Ir", "Ir"], "positions_angstrom": [[2.884, 2.199, 5.5], [2.884, 7.201, 5.5], [2.884, 12.204, 5.5], [2.884, 17.206, 5.5], [1.29, 0.629, 6.813], [1.29, 5.631, 6.813], [1.29, 10.633, 6.813], [1.29, 15.635, 6.813], [0.893, 3.173, 6.856], [0.893, 8.175, 6.856], [0.893, 13.177, 6.856], [0.893, 18.179, 6.856], [0.002, 4.584, 7.382], [0.002, 9.586, 7.382], [0.002, 14.588, 7.382], [0.002, 19.59, 7.382], [2.368, 2.1, 7.082], [2.368, 7.102, 7.082], [2.368, 12.104, 7.082], [2.368, 17.106, 7.082], [3.357, 3.596, 7.564], [3.357, 8.598, 7.564], [3.357, 13.6, 7.564], [3.357, 18.602, 7.564], [3.769, 0.99, 7.54], [3.769, 5.992, 7.54], [3.769, 10.994, 7.54], [3.769, 15.996, 7.54], [1.941, 2.004, 8.924], [1.941, 7.006, 8.924], [1.941, 12.009, 8.924], [1.941, 17.011, 8.924], [0.547, 4.514, 9.027], [0.547, 9.516, 9.027], [0.547, 14.518, 9.027], [0.547, 19.52, 9.027], [3.844, 2.928, 10.357], [3.844, 7.931, 10.357], [3.844, 12.933, 10.357], [3.844, 17.935, 10.357], [3.358, 0.427, 10.357], [3.358, 5.43, 10.357], [3.358, 10.432, 10.357], [3.358, 15.434, 10.357], [2.401, 1.911, 10.707], [2.401, 6.913, 10.707], [2.401, 11.916, 10.707], [2.401, 16.918, 10.707], [0.0, 4.412, 10.707], [0.0, 9.414, 10.707], [0.0, 14.417, 10.707], [0.0, 19.419, 10.707], [1.443, 3.384, 11.066], [1.441, 8.387, 11.066], [1.443, 13.392, 11.063], [1.446, 18.393, 11.066], [0.962, 0.896, 11.064], [0.963, 5.897, 11.064], [0.962, 10.9, 11.063], [0.961, 15.905, 11.062], [4.347, 4.309, 12.484], [4.326, 9.315, 12.472], [4.336, 14.341, 12.477], [4.349, 19.322, 12.483], [2.908, 1.813, 12.418], [2.92, 6.828, 12.407], [2.942, 11.82, 12.39], [2.913, 16.797, 12.415], [1.376, 0.323, 13.916], [1.38, 5.336, 13.864], [1.378, 10.318, 13.818], [1.374, 15.304, 13.943], [0.971, 2.749, 13.933], [0.94, 7.74, 13.882], [0.917, 12.707, 13.772], [0.959, 17.723, 13.866], [4.769, 4.254, 14.3], [4.756, 9.254, 14.28], [4.749, 14.192, 14.287], [4.768, 19.218, 14.297], [2.413, 1.741, 14.102], [2.395, 6.763, 14.079], [2.375, 11.744, 14.043], [2.406, 16.723, 14.094], [3.331, 3.166, 14.571], [3.298, 8.187, 14.561], [3.244, 13.184, 14.521], [3.304, 18.159, 14.55], [3.727, 0.681, 14.591], [3.71, 5.713, 14.571], [3.702, 10.721, 14.561], [3.732, 15.681, 14.607], [0.484, 4.251, 15.912], [0.505, 9.239, 15.868], [0.475, 13.921, 15.867], [0.48, 19.077, 15.902], [5.113, 1.763, 18.214], [2.702, 0.412, 18.206], [5.089, 4.636, 18.185], [2.701, 3.127, 18.21], [5.103, 7.432, 18.217], [2.704, 6.141, 18.197], [5.096, 10.391, 18.198], [2.7, 8.905, 18.22], [5.092, 13.19, 18.185], [2.701, 11.746, 18.196], [5.109, 16.103, 18.216], [2.698, 14.68, 18.216], [5.092, 18.919, 18.185], [2.702, 17.419, 18.2], [1.904, 1.771, 20.342], [4.325, 0.316, 20.326], [1.92, 4.627, 20.308], [4.325, 3.223, 20.327], [1.911, 7.496, 20.337], [4.33, 6.017, 20.313], [1.916, 10.34, 20.328], [4.329, 8.923, 20.332], [1.919, 13.213, 20.316], [4.342, 11.794, 20.297], [1.908, 16.063, 20.339], [4.327, 14.624, 20.331], [1.92, 18.924, 20.309], [4.326, 17.532, 20.32], [3.535, 1.772, 22.452], [1.134, 0.343, 22.452], [3.535, 4.631, 22.452], [1.134, 3.202, 22.452], [3.535, 7.489, 22.452], [1.134, 6.06, 22.452], [3.535, 10.348, 22.452], [1.134, 8.918, 22.452], [3.535, 13.206, 22.452], [1.134, 11.777, 22.452], [3.535, 16.064, 22.452], [1.134, 14.635, 22.452], [3.535, 18.923, 22.452], [1.134, 17.494, 22.452], [5.136, 1.772, 24.665], [2.735, 0.343, 24.665], [5.136, 4.631, 24.665], [2.735, 3.202, 24.665], [5.136, 7.489, 24.665], [2.735, 6.06, 24.665], [5.136, 10.348, 24.665], [2.735, 8.918, 24.665], [5.136, 13.206, 24.665], [2.735, 11.777, 24.665], [5.136, 16.064, 24.665], [2.735, 14.635, 24.665], [5.136, 18.923, 24.665], [2.735, 17.494, 24.665]]}, "run_times": ["search of a film's placings with PET-MAD (152 atoms): 128 s on 16 vCPUs (AMD EPYC).", "r²SCAN+rVV10 relaxation of a slab, 5 runs (56 to 152 atoms): 80 to 600 s each on 16 vCPUs (AMD EPYC, Intel Xeon).", "r²SCAN+rVV10 levels of a slab (152 atoms): 170 s on 16 vCPUs (AMD EPYC)."]}